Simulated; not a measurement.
{"formula": "MgIn4SnSe8", "space_group": "R3m", "property": "band gap", "method": {"name": "HSE06, without phonons or spin–orbit coupling, but for the values that name the coupling", "program": "dft", "known_error": "In our tests HSE06 closed several narrow gaps, of up to 0.3 eV, and an optical one of 0.75 eV. A zero can also be false where the real crystal has a lower symmetry."}, "notes": ["The calculation keeps the crystal's symmetry, so it could miss a gap that needs orbitals or charges to order, or atoms to pair."], "structure": {"cell": {"a": 8.138, "c": 19.693}, "sites": [["Mg", "3a", 0, 0, 0], ["In", "3a", 0, 0, 0.2416], ["In", "9b", 0.17, 0.83, 0.4549], ["Sn", "3a", 0, 0, 0.6271], ["Se", "3a", 0, 0, 0.3793], ["Se", "3a", 0, 0, 0.8666], ["Se", "9b", 0.1627, 0.8373, 0.7134], ["Se", "9b", 0.1756, 0.8244, 0.2001]], "relaxed_in": "r²SCAN+rVV10", "starting_structure": "a calculated one from the Alexandria database"}, "values": {"band_gap_eV": 0.0, "band_gap_with_spin_orbit_eV": 0.0}, "ground_state": {"method": "r²SCAN+rVV10", "program": "dft", "energy_above_hull_meV_per_atom": 66, "band_gap_eV": 0.0, "band_gap_with_spin_orbit_eV": 0.0, "magnetic_order": "none"}, "notes_on_the_results": {"notes": ["When HSE06 is made self-consistent with spin–orbit coupling, there is still no gap."]}, "run_times": {"this_property": ["HSE06 single point with band energies (14 atoms, 50 k-points, bands at 4 k-points): 88 s on 16 vCPUs (AMD EPYC).", "r²SCAN+SOC single point with band energies (14 atoms, 4×4×4 k-mesh, with a search for the band edges over many further k-points): 23 s on 16 vCPUs (AMD EPYC).", "HSE06+SOC single point with band energies (14 atoms, 50 k-points, bands at 2 k-points): 15 min on 16 vCPUs (AMD EPYC).", "r²SCAN single point, 2 runs (14 atoms): 18 s (3×3×3 k-mesh) and 33 s (6×6×6 k-mesh) on 4 vCPUs (AMD EPYC).", "r²SCAN single point with band energies (14 atoms, 5×5×5 k-mesh, bands at 65 k-points): 20 s on 16 vCPUs (AMD EPYC).", "Together these used 4.6 vCPU-hours."]}}